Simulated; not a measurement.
{"formula": "SrPdIrO6", "space_group": "P-31c", "property": "magnetic ordering temperature, exchange couplings and magnons", "method": {"name": "r²SCAN fit to collinear orders' energies, with a classical Monte Carlo", "program": "The DFT code and UppASD 6.0.2", "known_error": "On insulators in our tests, it came within a quarter of the measured ordering temperature for 8 of 17, and was mostly too high."}, "notes": ["The couplings are from the energies of collinear orders, with the relaxed crystal held. 10 runs were made, in cells of up to 36 atoms. The k-meshes have 40 to 75 points.", "The magnons are from linear spin-wave theory without anisotropy.", "The Curie–Weiss temperature is much rougher than an ordering temperature, and can have the wrong sign where couplings compete.", "A coupling's neighbours are the number of such pairs that an atom of its first site has, on average.", "With the same couplings, quantum spins S would have mean-field and Curie–Weiss temperatures (S + 1)/S times as large as these classical ones.", "The values leave out spin–orbit coupling.", "The remaining notes are on the crystal's structure and ground state.", "The magnetic orders were compared without spin–orbit coupling, which is strong on Ir, and can change which is lowest.", "r²SCAN can choose the wrong magnetic order, or give one to a crystal that really has none."], "caution": "The crystal's structure or ground state is in some doubt; see the notes after the results.", "structure": {"cell": {"a": 5.199, "c": 10.728}, "sites": [["Sr", "2b", 0, 0, 0], ["Pd", "2c", "1/3", "2/3", 0.25], ["Ir", "2d", "2/3", "1/3", 0.25], ["O", "12i", 0.0093, 0.3746, 0.6504]], "relaxed_in": "r²SCAN", "starting_structure": "a calculated one from the Alexandria database"}, "values": {"neel_temperature_K": 68, "mean_field_temperature_K": 85, "curie_weiss_temperature_K": 27, "model_keeps_the_order": true, "magnon_bandwidth_meV": 19, "fastest_magnon_speed_km_per_s": 4.6, "mean_spins_with_what_they_induce_μB": {"Ir": 3.0}, "chief_couplings": [{"pair": "Ir–Ir", "distance_Å": 5.2, "neighbours": 6, "spins": "parallel", "J_meV": 2.42}, {"pair": "Ir–Ir", "distance_Å": 6.15, "neighbours": 6, "spins": "opposed", "J_meV": -0.65}, {"pair": "Ir–Ir", "distance_Å": 8.05, "neighbours": 6, "spins": "opposed", "J_meV": -0.58}]}, "ground_state": {"method": "r²SCAN", "program": "dft", "energy_above_hull_meV_per_atom": 0, "magnetic_order": "antiferromagnetic"}, "notes_on_the_results": {"notes": ["They are fitted to E = −Σ J e·e over pairs of unit vectors, so a positive J favours parallel spins. There are 3 couplings, out to 8.1 Å, which take in those of longer bonds. The fit misses the energies by 0.04 meV per spin, where those energies span 14 meV per spin.", "All of one atom's couplings add up to: Ir +21.9 meV. In such a sum each counts as positive where it favours this order. In the model, parallel spins lie 7.4 meV per spin above this order, with the structure held.", "In the model this order is stable against every small turn, so no spiral, canting or other order lies lower.", "The remaining notes are on the crystal's structure and ground state.", "Without a U, the gap in r²SCAN of a compound with moments on an open d shell can be several times too narrow."]}, "run_times": {"this_property": ["r²SCAN single point, 2 runs (18 atoms, 75 k-points, spin-polarised): 15 to 22 s each on 4 vCPUs (AMD EPYC).", "r²SCAN single point, 8 runs (36 atoms, spin-polarised): from 14 s (48 k-points) to 73 s (40 k-points) on 16 vCPUs (AMD EPYC), summing to 3.8 min.", "UppASD, classical Heisenberg Monte Carlo temperature scan with the model's ground state and spin waves (2 spins and 18 couplings per cell, supercells of some thousands of spins): 26 s on 16 vCPUs (AMD EPYC).", "Together these used 70 vCPU-minutes."]}}